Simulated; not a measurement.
{"formula": "CePdIn", "space_group": "P-62m", "property": "a calculation that gave no result", "of": {"calculation": "the spins' linear response", "settings": {"transition": "Néel", "functional": "r2SCAN"}}, "method": {"name": "the spins' linear response, for the crystal as relaxed in r²SCAN", "program": "dft"}, "notes": ["The remaining notes are on the crystal's structure and ground state.", "r²SCAN leaves the 4f electron of trivalent Ce at the Fermi level, which can make an insulator a metal. A partly filled 4f shell has several states in r²SCAN, and a calculation can end in one that is up to 0.1 eV per atom above the lowest.", "r²SCAN can give a metal moments that are too large, or that the real one lacks, and can choose the wrong order."], "caution": "The crystal's structure or ground state is in some doubt; see the notes after the results.", "structure": {"cell": {"a": 7.78, "c": 4.019}, "sites": [["Ce", "3f", 0.414, 0, 0], ["Pd", "1a", 0, 0, 0], ["Pd", "2d", "1/3", "2/3", 0.5], ["In", "3g", 0.7498, 0, 0.5]], "relaxed_in": "r²SCAN", "starting_structure": "a measured one from the Crystallography Open Database"}, "ground_state": {"method": "r²SCAN", "program": "dft", "energy_above_hull_meV_per_atom": 0, "magnetic_order": "antiferromagnetic", "kind_of_order_is_decided_in_this_method": false}, "notes_on_the_results": {"notes": ["The calculation in r²SCAN gave no ordering temperature. In this calculation the order doesn't hold, since some of its spins turn over or die, so there are no values.", "The remaining notes are on the crystal's structure and ground state.", "Learned potentials relaxed some other structures of this formula and put them higher, and DFT didn't calculate them, so one may still be lower.", "The magnetic order is undecided, since the lowest states are too close to rank with confidence."]}, "run_times": {"this_calculation": ["r²SCAN single point (18 atoms, 4×4×4 k-mesh, spin-polarised, light settings): 6.5 min on 4 vCPUs (AMD EPYC)."]}}